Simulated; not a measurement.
{"fragment": "Al(CH3)2", "formula": "AlC2H6", "covered_by": "Al*, 16 in the cell, or 15.8 a nm²", "face": "RhAl(110)", "about": "Part of a network of reactions for the thermal atomic layer deposition of RhAl on itself. The slab was cut from the crystal at rev-vdW-DF2's lattice (a = 2.990 Å), and is 6.4 Å thick, with its lowest 50% of atoms held and Al and Rh outermost. In rev-vdW-DF2 it had the lowest surface energy of 8 endings of 5 low-index faces that aren't polar, each in its smallest cell, at chemical potentials midway between those of the film's equilibria with its two neighbouring solids. In rev-vdW-DF2's tests of this slab with Cl, CO and an adatom, a finer k-mesh than the energies' moved an energy of adsorption by up to 0.04 eV (2.3%), a wider cell (where the site was the same) by 0.009 eV (0.5%), and more held layers by 0.06 eV (3.7%), where the percentages are of those energies' mean size.", "method": "Plane-wave PAW DFT in our DFT code. rev-vdW-DF2 made the structures and vibrations, from starts that learned potentials proposed, and r²SCAN+rVV10, optB88-vdW and RPBE are single points on those structures. optB88-vdW is close kin to rev-vdW-DF2, so their agreement shows little. RPBE has no dispersion, so it binds large fragments too weakly, to the slab and to each other. A star marks what is adsorbed. Energies are electronic, with no zero-point energy unless they say so. PET-MAD ran with D3 dispersion. The slab is Al32Rh32, with its lowest 32 atoms held, in a cell of 1.01 nm² by 27.5 Å, with a dipole correction. Its k-mesh is 2×2 shifted for structures and 3×3 for energies, which are extrapolated from a Gaussian smearing of 0.2 eV. Each energy had a search for lower electronic states. rev-vdW-DF2's also tested for a magnet, and the other methods have spin only where it found one. In a bond or a structure the slab's atoms are marked (s) and the layer's (l), and z is from the slab's highest atom under the layer alone. Atoms count as bonded within 1.22 times the sum of their covalent radii plus 0.1 Å, and hollows of different stacking aren't told apart. Wavenumbers are with the slab held still, so by the reduced mass the stretch of a bond to one of its atoms is too low, by up to about half where that atom is much the lighter. The layer is held still too, so the stretch of a heavy atom's bond to one of its light atoms can be several times too low. The layer serves as the surface. Its atoms stay near their places in the lowest arrangement found in which all touch the slab, and none of the slab's moves by over about 1.8 Å. Each energy is taken against that layer alone. Whatever the equation names is added to the whole layer. Whether such a layer would form, or last at a process's temperature, isn't tested here.", "the_layer_alone_in_rev-vdW-DF2": {"copies_by_their_bonds": {"Al to 1 Al and 1 Rh": 4, "Al to 1 Al and 2 Rh": 4, "Al to 2 Al and 1 Rh": 4, "Al to 2 Al": 2, "Al to 2 Al and 2 Rh": 2}, "contacts_of_bonding_length_between_copies": {"Al–Al": 48}}, "known_errors": ["Against 9 binding energies of H, O and small molecules on Ru, Rh and Ir, derived from measurements, the mean absolute error was 0.33 eV (29% of the mean size) in rev-vdW-DF2, 0.49 (43%) in r²SCAN+rVV10, 0.33 (29%) in optB88-vdW and 0.29 (25%) in RPBE. In rev-vdW-DF2, all of them were too strong. RPBE's error is mostly that of NH₃ and two alkanes, which it binds too weakly or not at all. In rev-vdW-DF2, 7 differences between them of over 0.2 eV (0.61 on average) were 25% off, and 100% had the right sign. So rev-vdW-DF2 missed our pass mark (0.2 eV and 25%, with differences under 50% off and 85% right in sign). Trends between faces are barely tested. No measured case had a halogen, a precursor or a large ligand, or was on Mo or a compound.", "In all 26 whole reactions that were checked against tabulated enthalpies (of metal halides, carbonyls and RuO₄), all four methods put the way from the gaseous precursor to the film too far uphill, by a mean 1.6 to 1.9 eV a molecule (47% to 57% of the mean size). Their spread doesn't show this error, and how it's shared among the steps is unknown.", "That check is of clean faces. Among spectators only two values were checked, water's binding among O on Ru and CO's barrier to burning among O on Rh (with 0.44 of a layer, against the measured 0.5), and the mean absolute error was 0.18 eV (20% of the mean size) in rev-vdW-DF2, 0.33 (37%) in r²SCAN+rVV10, 0.18 (21%) in optB88-vdW and 0.27 (30%) in RPBE. These are too few for a pass.", "A lower arrangement may exist. A fragment that is no step's reactant has seldom had such a start.", "Of 161 random states and tops on covered faces, a search twice as long from another seed found one lower by over 0.1 eV for 29 (18%), by 1.12 eV at most, and only a higher one for 25. It found one for 1 of the 2 that had none.", "In 14 random cases with no spin in the narrower cells, VASP's r²SCAN+rVV10 gave the saddles' heights over their two ends within 0.008 eV of this program's on average (1.0% of their mean size), and 0.04 eV at worst."], "search": "The learned potential PET-MAD relaxed 112 starts, and then 64 changes to the lowest. Another learned potential relaxed the lowest again, with more starts. DFT relaxed 5 of the proposed structures.", "reaction": "Al(solid) + 2 CH4(g) → Al(CH3)2* + H2(g)", "its_energy_eV": {"covered": {"rev-vdW-DF2": 0.65, "r²SCAN+rVV10": 0.7, "optB88-vdW": 0.51, "RPBE": 1.25, "range": "0.74 eV, 95% of their mean size (0.19 eV without RPBE)", "signs": "agree"}, "clean": {"rev-vdW-DF2": -0.13, "r²SCAN+rVV10": -0.23, "optB88-vdW": -0.2, "RPBE": 0.62}}, "rise_from_the_clean_face_eV": {"rev-vdW-DF2": 0.78, "r²SCAN+rVV10": 0.92, "optB88-vdW": 0.7, "RPBE": 0.63, "range": "0.29 eV, 38% of their mean size (0.22 eV without RPBE)", "signs": "agree"}, "in_rev-vdW-DF2": {"bonded": "Al to 3 Al; C to 1 Al", "bonded_on_the_clean_face": "Al to 2 Al and 2 Rh; C to 1 Rh", "bonds_to_the_slab_Å": {"Al1–Al(l)": [2.64, 2.64, 2.66], "C6–Al(l)": [2.25]}, "own_bonds_Å": {"Al1–C2": 1.97, "C2–H3": 1.1, "C2–H4": 1.1, "C2–H5": 1.1, "Al1–C6": 2.14, "C6–H7": 1.1, "C6–H8": 1.1, "C6–H9": 1.11}, "bader_charge_e": -0.28, "bader_charges_e": {"Al1": 1.26, "C2": -0.71, "H3": -0.0, "H4": -0.0, "H5": -0.0, "C6": -0.89, "H7": 0.03, "H8": 0.03, "H9": 0.01}, "work_function_eV": {"the_layer_alone": 4.21, "with_it": 3.84}, "wavenumbers_cm-1": "56 76 93 106 139 168 169 201 271 421 544 607 623 634 678 1170 1209 1370 1389 1396 1401 2883 2928 2942 2994 3000 3010", "structure_Å": "Al1 0.00 0.00 4.20; C2 0.92 -0.79 5.76; H3 1.71 -1.50 5.46; H4 1.40 0.00 6.37; H5 0.21 -1.32 6.40; C6 -1.51 1.20 5.14; H7 -0.79 1.76 5.76; H8 -1.95 0.39 5.74; H9 -2.34 1.92 4.99; Al(l) -1.87 1.40 2.93; Al(l) -0.92 -0.98 1.93; Al(l) 1.18 0.75 1.97"}, "run_times": ["a search for a fragment's layers with the learned potential PET-MAD (84 atoms): 952 s on 16 vCPUs (AMD EPYC).", "anneals by molecular dynamics, and relaxations with a learned potential, and not DFT (80 atoms): 127 s on one shared H100.", "relaxations with a learned potential, and not DFT, 2 runs (80 to 89 atoms): 1 to 28 s each on one shared H100.", "rev-vdW-DF2 relaxation of a slab in our DFT code, 8 runs (80 to 89 atoms): 39 to 428 s each on 16 vCPUs (AMD EPYC, Intel Xeon).", "rev-vdW-DF2 single point on a slab in our DFT code, with a search for lower electronic states, 5 runs (80 to 89 atoms): 32 to 627 s each on 16 vCPUs (AMD EPYC, Intel Xeon).", "a search for a fragment's poses with the learned potential PET-MAD (89 atoms): 614 s on 16 vCPUs (AMD EPYC).", "r²SCAN+rVV10 single point on a slab in our DFT code, with a search for lower electronic states, 2 runs (80 to 89 atoms): 106 to 458 s each on 16 vCPUs (AMD EPYC, Intel Xeon).", "optB88-vdW single point on a slab in our DFT code, with a search for lower electronic states, 2 runs (80 to 89 atoms): 44 to 69 s each on 16 vCPUs (AMD EPYC, Intel Xeon).", "RPBE single point on a slab in our DFT code, with a search for lower electronic states, 2 runs (80 to 89 atoms): 55 to 96 s each on 16 vCPUs (Intel Xeon).", "rev-vdW-DF2 force constants of an adsorbate by finite differences in our DFT code, 2 runs (89 atoms): 400 to 600 s each on 16 vCPUs (AMD EPYC, Intel Xeon)."]}